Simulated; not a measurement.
{"formula": "AlTaO4", "space_group": "C2/m", "property": "surface energy and band edges", "of": {"face": "(0 1 0)", "termination": "AlTaO4, with AlTaO4 at 1.89 Å beneath it as cut"}, "method": {"name": "r²SCAN on a slab, with HSE06 for the band edges that are marked so", "program": "dft", "known_error": "In our tests on ten faces, ionisation energies were on average 0.4 eV off in HSE06 and 0.8 in r²SCAN, and up to 1.1 and 1.7 too low (MgO), and seven faces' affinities 0.3 and 0.4 eV off on average, and up to 0.9 and 1.2; the surface energy is untested."}, "notes": ["The band edges are the crystal's own, and leave out the face's states in the gap.", "The cut breaks 5.4 Al–O (1.94 Å) and 5.4 Ta–O (1.96 Å) bonds per nm², for the two new faces together.", "The slab is bare and stoichiometric. A learned potential (PET-OMat) chose its cut and starting positions, from which r²SCAN relaxed it, with its middle held. A reconstruction may have been missed.", "The values leave out spin–orbit coupling.", "The remaining notes are on the crystal's structure and ground state.", "A real form can lie above another if it is made at high pressure or temperature. DFT can also misrank two forms, as r²SCAN puts rutile above anatase, and hcp Co above bcc.", "In a wide-gap oxide of Ti, V, Nb, Ta, Mo or W, the gap in r²SCAN is typically 0 to 15% below the measured edge of absorption, by our tests."], "structure": {"cell": {"a": 12.13, "b": 3.778, "c": 6.457, "beta": 107.69}, "sites": [["Al", "4i", 0.201, 0, 0.3208], ["Ta", "4i", 0.1057, 0, 0.7335], ["O", "4i", 0.0576, 0, 0.3646], ["O", "4i", 0.1414, 0, 0.0261], ["O", "4i", 0.2623, 0, 0.642], ["O", "4i", 0.3585, 0, 0.2975]], "relaxed_in": "r²SCAN", "starting_structure": "a measured one from the Crystallography Open Database", "slab": {"atoms": 108, "thickness_A": 17.0, "surface_cell": {"a": 6.46, "b": 11.88, "gamma": 103.5}}}, "values": {"surface_energy_J_per_m2": 1.21, "ionisation_energy_eV": 7.31, "electron_affinity_eV": 2.64, "ionisation_energy_hse06_eV": 8.06, "electron_affinity_hse06_eV": 2.28, "gap_at_face_eV": 3.9, "filled_surface_states_above_valence_top_eV": 0.54, "empty_surface_states_below_conduction_bottom_eV": 0.23, "tensile_surface_stress_averaged_over_directions_N_per_m": 1.4, "outer_atoms_move_out_from_slab_middle_A": {"Al": -0.13, "Ta": -0.06, "O": {"least": -0.12, "greatest": 0.36}}}, "ground_state": {"method": "r²SCAN", "program": "dft", "energy_above_hull_meV_per_atom": 7, "magnetic_order": "none"}, "notes_on_the_results": {"notes": ["The remaining notes are on the crystal's structure and ground state.", "The crystal lies 7 meV per atom above another structure of this formula, a measured one (COD 9004254) in space group Pbcn."]}, "run_times": {"this_property": ["The learned potential PET-OMat, first guess at the structure, which DFT may not use (12 atoms): 11 s on 4 vCPUs (Intel Xeon).", "The learned potential PET-OMat, screening and relaxations of candidate slabs, 3 runs (at most 128 atoms): from 75 s (1 face) to 6.1 min (15 faces) on 16 vCPUs, summing to 8.8 min.", "r²SCAN relaxation in a fixed cell, 6 runs (cell with vacuum): from 17 s (24 atoms, 15 k-points, 3 steps) to 4.8 min (108 atoms, 6 k-points, 7 steps) on 16 vCPUs, summing to 13 min.", "r²SCAN single point, 6 runs: from 10 s (12 atoms, 144 k-points) to 30 s (24 atoms, 36 k-points, cell with vacuum) on 4 vCPUs (Intel Xeon), summing to 2.1 min.", "r²SCAN single point, 6 runs (cell with vacuum): from 12 s (36 atoms, 36 k-points) to 74 s (108 atoms, 8 k-points) on 16 vCPUs, summing to 4.0 min.", "r²SCAN single point with band energies, 3 runs (cell with vacuum): from 21 s (36 atoms, 36 k-points, bands at 32 k-points) to 3.2 min (108 atoms, 8 k-points, bands at 17 k-points) on 16 vCPUs, summing to 6.2 min.", "r²SCAN single point with band energies, 2 runs (12 atoms, bands at 1 k-point): 5 s (36 k-points) and 10 s (72 k-points) on 4 vCPUs (Intel Xeon).", "HSE06 single point with band energies (12 atoms, 36 k-points, bands at 7 k-points): 35 s on 16 vCPUs (AMD EPYC).", "HSE06 single point, 3 runs (cell with vacuum): from 2.0 min (24 atoms, 8 k-points) to 16 min (72 atoms, 4 k-points) on 16 vCPUs (Intel Xeon), summing to 23 min.", "Together these used 15 vCPU-hours.", "These runs were for 3 cuts of its faces together."]}}